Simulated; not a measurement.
{"title": "Dissociative adsorption, on bare W(110): CoCp₂ dissociates at its bond to Cp", "sort": "dissociative adsorption", "process": "Steps of this sort occur in chemical vapour and atomic layer deposition. These molecules and this surface are one of many combinations that were calculated for comparison, and need not be a working process.", "equation": "CoCp₂ → Co(C₅H₅)* + C₅H₅*", "notation": "A star marks what is bound to the surface. Cp is cyclopentadienyl.", "surface": "bare W(110)", "molecules": ["CoCp₂, bis(cyclopentadienyl)cobalt"], "series": [{"series": "on several surfaces: CoCp₂ dissociates at its bond to Cp", "what_changes": "the surface", "here": "bare W(110)"}, {"series": "on bare W(110): M(C₅H₅)₂ dissociates at its bond to Cp", "what_changes": "the central atom M", "here": "Co"}], "method": {"slab": "The slab was cut from the bulk crystal, with 4 atomic layers. The lowest 2 are held at the bulk's places. The cell has r²SCAN+rVV10's own lattice constants. For this record DFT relaxed all but the 32 held atoms of the slab's 64 (W₆₄), in a periodic cell of 10.95 by 10.95 Å at 109° (1.13 nm²) that is 25 Å high.", "dft": "Plane-wave PAW DFT in our DFT code, with a cutoff of 510 eV (around which the plane waves fade out), a 3×3 mesh of k-points centred on Γ, Gaussian smearing of 0.2 eV and a dipole correction. Each gas is one molecule in a box, at the same cutoff. Structures were converged on r²SCAN+rVV10's own forces, to 0.03 eV/Å unless a doubt says otherwise, by our optimiser, in which a learned potential only chooses the next point. Each energy is then a single point with a search for lower electronic states, magnetic ones included. The values in rev-vdW-DF2 and RPBE are such single points on r²SCAN+rVV10's structures, and not those methods' own minima or saddles. RPBE has no dispersion term, so can put a state that dispersion binds, as it does a large adsorbed molecule, far too high.", "search": "Paths were searched with the potential PET-MAD (PET-MAD-S 1.6, learned from r²SCAN without spin), with D3(BJ) added. From 6 choices of reacting atoms it relaxed 222 poses with the bonds half made, tried to climb from 39 of them to saddles, and drove the bonds from 20 other starts, and found 4 paths, repeats included. The choices were of these sorts: over one W atom; with the molecule's Co brought to a W atom bonded to ten W, and its C to a W atom bonded to ten W. A second learned potential made 153 further searches for saddles and relaxed 200 poses of the adsorbed gas. 4 of the lowest paths were then tried in DFT. The record gives one that runs downhill from the gas if there is one, and otherwise the lowest, preferring those without side reactions. Each saddle has a negative curvature in DFT, and was followed down on both sides. A lower path, or another reaction altogether, may exist. Any barrier between the gas and the path's start wasn't searched for in DFT.", "zero_point_terms": "They are harmonic, from the vibrations of 12 atoms at and around the reacting bonds, with all the others held. Each is for r²SCAN+rVV10's own states, and needn't suit a method whose value is between others. None is given for a value whose free molecule isn't wholly among those atoms.", "warnings": "The optimiser's points go through the program's interface for dynamics, which can warn of a trajectory's energy whenever the search jumps to an unrelated structure. A real change of electronic state at a given structure shows against its single point, and is then listed as a doubt."}, "known_errors": ["This sort of step missed our check against measurements. Against 10 barriers from the gas to the dissociation of H₂, CH₄ and NH₃ on elemental metals, derived from experiments, r²SCAN+rVV10 was off by 0.34 eV on average (55% of their mean size), and too low in 9. Of 24 differences over 0.3 eV between those cases, r²SCAN+rVV10 had the right sign in 24, and was off by 0.26 eV (35%) on average. Most of the references are for a rigid face, where ours relaxes. That of H₂ on Ru is on the way in from the gas, where ours is a later saddle. No precursor was checked.", "In 97 random steps of this kind, searched with one potential, a second search with twice the tries found a path more than 0.1 eV lower, or one with no barrier, in 16, where barriers averaged 0.9 eV. Three slower ones hadn't ended, and neither search can find a mechanism that wasn't among its routes.", "On our structures, mostly of non-metals, VASP's single points repeated 133 of r²SCAN+rVV10's barriers to 0.008 eV on average (1% of their mean size), and 159 reaction energies to 0.012 eV (1%). A finer k-mesh moved such values by under 0.01 eV on average (under 1%), and by 0.17 eV at most.", "Energies are electronic ones, extrapolated to no smearing, with no zero-point, thermal or entropy terms and no spin–orbit coupling. They hold for this slab and coverage, and the slab's size wasn't varied for this case."], "doubts": ["Some of these results are doubtful; see the notes after them."], "reacting_bonds": {"site_and_mechanism": "over one W atom", "bonds_to_break": ["Co65–C66", "Co65–C67", "Co65–C68", "Co65–C69", "Co65–C70"], "pairs_that_the_search_drew_together": ["Co65–W52", "C66–W52"]}, "outcome": "5 saddles were found on the path.", "values": [{"quantity": "barrier, for a later part of the step", "definition": "The energy of saddle 4 less that of intermediate 3. It's the path's largest rise from a minimum to a later saddle.", "eV": {"r²SCAN+rVV10": 0.69, "rev-vdW-DF2": 0.74, "RPBE": 0.33}, "agreement": "The slab's 2 methods with dispersion span 0.05 eV, or 7% of r²SCAN+rVV10's value.", "zero_point_term_to_add_eV": {"r²SCAN+rVV10": -0.06}}, {"quantity": "saddle's energy from the gas, for a later part of the step", "definition": "The energy of saddle 1 less that of the reactants apart. It's negative where the saddle lies below the gas's level.", "eV": {"r²SCAN+rVV10": -2.89, "rev-vdW-DF2": -2.68, "RPBE": -0.67}, "agreement": "The slab's 2 methods with dispersion agree on the sign, and span 0.21 eV, or 7% of r²SCAN+rVV10's value. RPBE, without dispersion, has the same sign as r²SCAN+rVV10."}, {"quantity": "reverse barrier, for a part of the step", "definition": "The energy of saddle 1 less that of the path's end. It's the largest such rise on the way back from the path's end.", "eV": {"r²SCAN+rVV10": 2.66, "rev-vdW-DF2": 2.54, "RPBE": 2.38}, "agreement": "The slab's 2 methods with dispersion span 0.12 eV, or 5% of r²SCAN+rVV10's value.", "zero_point_term_to_add_eV": {"r²SCAN+rVV10": -0.03}}, {"quantity": "reaction energy", "definition": "The energy of the path's end less that of the reactants apart. It's negative where the step releases energy. The product is the minimum in which this path ends, and may not be the lowest.", "eV": {"r²SCAN+rVV10": -5.55, "rev-vdW-DF2": -5.22, "RPBE": -3.06}, "agreement": "The slab's 2 methods with dispersion agree on the sign, and span 0.33 eV, or 6% of r²SCAN+rVV10's value. RPBE, without dispersion, has the same sign as r²SCAN+rVV10."}], "rate_constants": {"about": "log₁₀ of rates in s⁻¹ over one saddle at one site, by harmonic transition-state theory. Each takes its method's energies, and r²SCAN+rVV10's quantum vibrations of the atoms that the zero-point terms cover, with those under 50 cm⁻¹ raised to that. The spread is that of the methods with dispersion. It isn't the whole error, since tunnelling, other paths, anharmonic motion and the other atoms' entropy are left out. None is given where a barrier is too low for the theory, or from a molecule that the method binds by under 3kT. They haven't been checked against measurements, and aren't rates of growth or etching.", "tables": [{"of": "Backwards from the path's end over saddle 1. That saddle is only a later part's, and an earlier one may lie higher.", "rates": [{"celsius": 100, "log10_per_second": {"r²SCAN+rVV10": -22.5, "rev-vdW-DF2": -21.0, "RPBE": -18.9}, "spread_in_decades": 1.5}, {"celsius": 200, "log10_per_second": {"r²SCAN+rVV10": -15.0, "rev-vdW-DF2": -13.8, "RPBE": -12.1}, "spread_in_decades": 1.2}, {"celsius": 300, "log10_per_second": {"r²SCAN+rVV10": -10.1, "rev-vdW-DF2": -9.0, "RPBE": -7.7}, "spread_in_decades": 1.1}, {"celsius": 400, "log10_per_second": {"r²SCAN+rVV10": -6.6, "rev-vdW-DF2": -5.7, "RPBE": -4.6}, "spread_in_decades": 0.9}]}]}, "notes": ["A separate search over sites and conformers found no product of this equation alone that lies more than 0.05 eV below this path's.", "In rev-vdW-DF2 the atoms' moments differ much from r²SCAN+rVV10's in the path's start, saddle 1 and saddle 2.", "In RPBE the atoms' moments differ much from r²SCAN+rVV10's in the path's start."], "states": {"about": "All of these are r²SCAN+rVV10's, unless a key names another method. An atom's number is its place in the cell, and a bonded neighbour is any atom within about 1.3 times the sum of the covalent radii, which at a saddle can be a mere contact. Energies count from the surface before the step, with any arriving gas far away. An imaginary wavenumber is from DFT's curvature along a direction that the optimiser's model gave, so its size is a lower limit. Stiff vibrations are the harmonic ones above 1300 cm⁻¹, of the atoms around the reacting bonds alone. Atoms' moments are Hirshfeld's. Where a molecule has no bound empty level, its LUMO is a state of its box. A d band's centre is taken from 10 eV below the Fermi level to 5 eV above. The dipole is the whole cell's, and is positive where its positive end is on top.", "in_order": [{"state": "the surface before the step", "is": "a minimum", "bonded_neighbours_Å": {"W52": "10 W at 2.68 to 3.16"}, "bader_charges_e": {"W52": -0.06}, "work_function_eV": 4.99, "d_band_centres_from_the_fermi_level_eV": {"W52": -0.2}, "dipole_e_Å": 0.06}, {"state": "the arriving gas", "is": "a molecule of CoC₁₀H₁₀", "lengths_Å": {"Co65–C66": 2.12, "Co65–C67": 2.06, "Co65–C68": 2.12, "Co65–C69": 2.09, "Co65–C70": 2.07}, "bonded_neighbours_Å": {"Co65": "10 C at 2.06 to 2.12", "C66": "H71 1.08, C70 1.41, C67 1.43, Co65 2.12", "C67": "H72 1.08, C66 1.43, C68 1.43, Co65 2.06", "C68": "H73 1.08, C69 1.41, C67 1.43, Co65 2.12", "C69": "H74 1.08, C68 1.41, C70 1.44, Co65 2.09", "C70": "H75 1.08, C66 1.41, C69 1.44, Co65 2.07"}, "bader_charges_e": {"Co65": 0.79, "C66": -0.1, "C67": -0.14, "C68": -0.1, "C69": -0.12, "C70": -0.13}, "moments_muB": {"molecule": 1.0, "Co65": 0.81}, "homo_lumo_gap_eV": {"r²SCAN+rVV10": 0.87}}, {"state": "the path's start", "is": "a minimum", "energy_eV": -2.99, "lengths_Å": {"Co65–C66": 3.29, "Co65–C67": 2.58, "Co65–C68": 1.96, "Co65–C69": 2.11, "Co65–C70": 3.06, "Co65–W52": 2.85, "C66–W52": 2.33}, "stiff_vibrations_per_cm": [1342, 1354, 2680, 2870, 3163, 3173, 3187], "bonded_neighbours_Å": {"W52": "C66 2.33, C67 2.46, 10 W at 2.72 to 3.32, Co65 2.85", "Co65": "C68 1.96, C76 2.08, C69 2.11, C80 2.36, W56 2.37, W51 2.45, W55 2.78, W52 2.85", "C66": "H71 1.12, C67 1.47, C70 1.52, W52 2.33, W64 2.40", "C67": "H72 1.08, C68 1.43, C66 1.47, W52 2.46", "C68": "H73 1.08, C67 1.43, C69 1.44, Co65 1.96", "C69": "H74 1.08, C68 1.44, C70 1.49, Co65 2.11, W51 2.58", "C70": "H75 1.11, C69 1.49, C66 1.52, W63 2.17, W51 2.57"}, "bader_charges_e": {"W52": 0.33, "Co65": 0.12, "C66": -0.41, "C67": -0.17, "C68": -0.12, "C69": -0.21, "C70": -0.39, "sum over the atoms from the gas": -1.42}, "moments_muB": {"cell": 0.94, "W52": -0.06, "Co65": 0.95, "C66": 0.0, "C67": 0.04, "C68": -0.04, "C69": -0.01, "C70": -0.01}, "work_function_eV": 4.2, "dipole_e_Å": 0.55, "other_bonds_since_the_reactants": "W51–Co65, W51–C69, W51–C70, W52–C67, W55–Co65, W56–Co65, W56–C76, W63–C70 and 1 more formed, and Co65–C77, Co65–C78 and Co65–C79 parted"}, {"state": "saddle 1", "is": "a saddle", "energy_eV": -2.89, "lengths_Å": {"Co65–C66": 3.29, "Co65–C67": 2.38, "Co65–C68": 2.0, "Co65–C69": 2.6, "Co65–C70": 3.43, "Co65–W52": 2.7, "C66–W52": 2.44}, "imaginary_wavenumber_per_cm": 55, "stiff_vibrations_per_cm": [1347, 1415, 2630, 3061, 3153, 3167, 3197], "bonded_neighbours_Å": {"W52": "C67 2.36, C66 2.44, Co65 2.70, 10 W at 2.76 to 3.21", "Co65": "C68 2.00, C76 2.12, W51 2.40, W56 2.46, W52 2.70, W55 2.95", "C66": "H71 1.13, C67 1.50, C70 1.51, W64 2.32, W52 2.44, W63 2.58", "C67": "H72 1.08, C68 1.45, C66 1.50, W52 2.36", "C68": "H73 1.08, C69 1.40, C67 1.45, Co65 2.00", "C69": "H74 1.08, C68 1.40, C70 1.46", "C70": "H75 1.09, C69 1.46, C66 1.51, W63 2.18"}, "bader_charges_e": {"W52": 0.36, "Co65": 0.15, "C66": -0.43, "C67": -0.24, "C68": -0.17, "C69": -0.08, "C70": -0.27, "sum over the atoms from the gas": -1.3}, "moments_muB": {"cell": 1.43, "W52": -0.01, "Co65": 1.33, "C66": 0.0, "C67": 0.03, "C68": -0.01, "C69": 0.02, "C70": 0.0}, "work_function_eV": 4.19, "dipole_e_Å": 0.55, "other_bonds_since_the_reactants": "W51–Co65, W55–Co65, W56–Co65, W56–C76, W56–H81, W63–C66, W63–C70, W64–C66 and 1 more formed, and Co65–C77, Co65–C78 and Co65–C79 parted"}, {"state": "intermediate 1", "is": "a minimum", "energy_eV": -2.9, "lengths_Å": {"Co65–C66": 3.41, "Co65–C67": 2.41, "Co65–C68": 2.04, "Co65–C69": 2.88, "Co65–C70": 3.65, "Co65–W52": 2.72, "C66–W52": 2.49}, "other_bonds_since_the_reactants": "W51–Co65, W52–C67, W55–Co65, W56–Co65, W56–C76, W63–C66, W63–C70, W64–C66 and 1 more formed, and Co65–C77, Co65–C78 and Co65–C79 parted"}, {"state": "saddle 2", "is": "a saddle", "energy_eV": -2.9, "lengths_Å": {"Co65–C66": 3.6, "Co65–C67": 2.55, "Co65–C68": 2.06, "Co65–C69": 3.02, "Co65–C70": 3.87, "Co65–W52": 2.79, "C66–W52": 2.55}, "imaginary_wavenumber_per_cm": 42, "stiff_vibrations_per_cm": [1301, 1365, 1406, 2624, 3121, 3140, 3155, 3197], "bonded_neighbours_Å": {"W52": "C67 2.32, C66 2.55, 10 W at 2.76 to 3.23, Co65 2.79", "Co65": "C68 2.06, C76 2.12, C80 2.30, W51 2.41, W56 2.43, W52 2.79, W55 2.81", "C66": "H71 1.13, C67 1.48, C70 1.48, W64 2.31, W52 2.55, W63 2.59", "C67": "H72 1.08, C68 1.46, C66 1.48, W52 2.32", "C68": "H73 1.09, C69 1.41, C67 1.46, Co65 2.06", "C69": "H74 1.08, C68 1.41, C70 1.42", "C70": "H75 1.08, C69 1.42, C66 1.48, W63 2.24"}, "bader_charges_e": {"W52": 0.36, "Co65": 0.13, "C66": -0.38, "C67": -0.24, "C68": -0.19, "C69": -0.06, "C70": -0.25, "sum over the atoms from the gas": -1.2}, "moments_muB": {"cell": 1.4, "W52": -0.04, "Co65": 1.38, "C66": 0.0, "C67": 0.0, "C68": -0.01, "C69": 0.03, "C70": 0.0}, "work_function_eV": 4.1, "dipole_e_Å": 0.61, "other_bonds_since_the_reactants": "W51–Co65, W55–Co65, W56–Co65, W56–C76, W63–C66, W63–C70, W64–C66 and W64–H71 formed, and Co65–C77, Co65–C78 and Co65–C79 parted"}, {"state": "intermediate 2", "is": "a minimum", "energy_eV": -4.34, "lengths_Å": {"Co65–C66": 3.39, "Co65–C67": 2.07, "Co65–C68": 1.97, "Co65–C69": 3.23, "Co65–C70": 4.02, "Co65–W52": 2.78, "C66–W52": 2.48}, "stiff_vibrations_per_cm": [2799, 2985, 3104, 3111, 3121], "bonded_neighbours_Å": {"W52": "C67 2.45, C66 2.48, 10 W at 2.75 to 3.21, Co65 2.78", "Co65": "C68 1.97, C79 2.05, C67 2.07, C78 2.08, C80 2.12, C77 2.18, W51 2.49, W56 2.53, W52 2.78, W55 2.91", "C66": "H71 1.11, C70 1.51, C67 1.54, W64 2.36, W63 2.45, W52 2.48", "C67": "H72 1.09, C68 1.47, C66 1.54, Co65 2.07, W52 2.45", "C68": "H73 1.09, C67 1.47, C69 1.51, Co65 1.97, W51 2.61", "C69": "H74 1.10, C70 1.49, C68 1.51, W63 2.31, W51 2.59", "C70": "H75 1.09, C69 1.49, C66 1.51, W63 2.07"}, "bader_charges_e": {"W52": 0.33, "Co65": 0.25, "C66": -0.45, "C67": -0.28, "C68": -0.19, "C69": -0.35, "C70": -0.26, "sum over the atoms from the gas": -2.09}, "work_function_eV": 3.52, "dipole_e_Å": 0.98, "other_bonds_since_the_reactants": "W51–Co65, W51–C68, W51–C69, W52–C67, W55–Co65, W55–C80, W55–H85, W56–Co65 and 8 more formed, and Co65–C76 parted"}, {"state": "saddle 3", "is": "a saddle", "energy_eV": -4.3, "lengths_Å": {"Co65–C66": 3.42, "Co65–C67": 2.12, "Co65–C68": 1.98, "Co65–C69": 3.21, "Co65–C70": 4.01, "Co65–W52": 2.81, "C66–W52": 2.44}, "imaginary_wavenumber_per_cm": 60, "stiff_vibrations_per_cm": [1309, 2931, 3053, 3096, 3108, 3152], "bonded_neighbours_Å": {"W52": "C67 2.43, C66 2.44, 10 W at 2.72 to 3.24, Co65 2.81", "Co65": "C68 1.98, C79 2.05, C78 2.09, C80 2.11, C67 2.12, C77 2.19, W51 2.49, W56 2.52, W52 2.81, W55 2.89", "C66": "H71 1.10, C70 1.51, C67 1.51, W64 2.33, W52 2.44", "C67": "H72 1.08, C68 1.47, C66 1.51, Co65 2.12, W52 2.43", "C68": "H73 1.09, C67 1.47, C69 1.50, Co65 1.98, W51 2.66", "C69": "H74 1.09, C70 1.49, C68 1.50, W63 2.32, W51 2.61", "C70": "H75 1.09, C69 1.49, C66 1.51, W63 2.14"}, "bader_charges_e": {"W52": 0.33, "Co65": 0.23, "C66": -0.41, "C67": -0.27, "C68": -0.17, "C69": -0.32, "C70": -0.27, "sum over the atoms from the gas": -2.0}, "work_function_eV": 3.55, "dipole_e_Å": 0.96, "other_bonds_since_the_reactants": "W51–Co65, W51–C68, W51–C69, W55–Co65, W55–C80, W55–H85, W56–Co65, W56–C76 and 6 more formed"}, {"state": "intermediate 3", "is": "a minimum", "energy_eV": -4.38, "lengths_Å": {"Co65–C66": 3.43, "Co65–C67": 2.11, "Co65–C68": 2.0, "Co65–C69": 3.21, "Co65–C70": 4.0, "Co65–W52": 2.81, "C66–W52": 2.42}, "stiff_vibrations_per_cm": [1336, 3073, 3090, 3100, 3116, 3172], "bonded_neighbours_Å": {"W52": "C66 2.42, C67 2.44, 10 W at 2.72 to 3.26, Co65 2.81", "Co65": "C68 2.00, C79 2.05, C78 2.10, C67 2.11, C80 2.12, C77 2.20, W51 2.48, W56 2.51, W52 2.81, W55 2.91", "C66": "H71 1.09, C70 1.50, C67 1.51, W64 2.27, W52 2.42", "C67": "H72 1.08, C68 1.46, C66 1.51, Co65 2.11, W52 2.44", "C68": "H73 1.09, C67 1.46, C69 1.49, Co65 2.00", "C69": "H74 1.09, C68 1.49, C70 1.51, W63 2.24", "C70": "H75 1.09, C66 1.50, C69 1.51, W63 2.30, W64 2.44"}, "bader_charges_e": {"W52": 0.32, "Co65": 0.21, "C66": -0.38, "C67": -0.25, "C68": -0.16, "C69": -0.29, "C70": -0.34, "sum over the atoms from the gas": -1.97}, "work_function_eV": 3.55, "dipole_e_Å": 0.96, "other_bonds_since_the_reactants": "W51–Co65, W52–C67, W55–Co65, W55–C80, W55–H85, W56–Co65, W56–C76, W56–C77 and 6 more formed"}, {"state": "saddle 4", "is": "a saddle", "energy_eV": -3.69, "lengths_Å": {"Co65–C66": 4.64, "Co65–C67": 3.31, "Co65–C68": 2.58, "Co65–C69": 3.87, "Co65–C70": 4.95, "Co65–W52": 3.63, "C66–W52": 2.57}, "imaginary_wavenumber_per_cm": 34, "stiff_vibrations_per_cm": [1313, 1323, 3024, 3109, 3121, 3132, 3189], "bonded_neighbours_Å": {"W52": "C67 2.20, C68 2.54, C66 2.57, 10 W at 2.74 to 3.25", "Co65": "C80 2.14, C76 2.14, C77 2.19, C79 2.20, C78 2.24, W56 2.44, W55 2.47, W51 2.89", "C66": "H71 1.09, C67 1.45, C70 1.49, W64 2.31, W52 2.57", "C67": "H72 1.08, C66 1.45, C68 1.46, W52 2.20", "C68": "H73 1.09, C67 1.46, C69 1.49, W51 2.41, W52 2.54", "C69": "H74 1.08, C68 1.49, C70 1.51, W63 2.26, W51 2.65", "C70": "H75 1.09, C66 1.49, C69 1.51, W63 2.35, W64 2.46"}, "bader_charges_e": {"W52": 0.35, "Co65": 0.16, "C66": -0.28, "C67": -0.22, "C68": -0.32, "C69": -0.29, "C70": -0.31, "sum over the atoms from the gas": -1.43}, "moments_muB": {"cell": 1.4, "W52": 0.01, "Co65": 1.32, "C66": 0.0, "C67": 0.0, "C68": 0.02, "C69": 0.0, "C70": 0.01}, "work_function_eV": 3.79, "dipole_e_Å": 0.81, "other_bonds_since_the_reactants": "W51–Co65, W51–C68, W51–C69, W52–C67, W55–Co65, W56–Co65, W63–C69, W63–C70 and 2 more formed"}, {"state": "intermediate 4", "is": "a minimum", "energy_eV": -5.51, "lengths_Å": {"Co65–C66": 5.09, "Co65–C67": 4.74, "Co65–C68": 4.17, "Co65–C69": 5.46, "Co65–C70": 4.42, "Co65–W52": 4.96, "C66–W52": 2.5}, "stiff_vibrations_per_cm": [1320, 1336, 3115, 3120, 3128, 3149, 3194], "bonded_neighbours_Å": {"W52": "C67 2.19, C68 2.49, C66 2.50, 10 W at 2.74 to 3.26", "Co65": "C80 2.08, C78 2.10, C79 2.10, C76 2.11, C77 2.12, W60 2.36, W55 2.38, W56 2.79, W59 2.83", "C66": "H71 1.09, C67 1.45, C70 1.49, W64 2.38, W52 2.50", "C67": "H72 1.08, C66 1.45, C68 1.45, W52 2.19", "C68": "H73 1.09, C67 1.45, C69 1.49, W51 2.34, W52 2.49", "C69": "H74 1.09, C68 1.49, C70 1.51, W63 2.29, W51 2.53", "C70": "H75 1.08, C66 1.49, C69 1.51, W63 2.32, W64 2.51"}, "bader_charges_e": {"W52": 0.33, "Co65": -0.15, "C66": -0.29, "C67": -0.22, "C68": -0.31, "C69": -0.31, "C70": -0.31, "sum over the atoms from the gas": -1.65}, "work_function_eV": 3.92, "dipole_e_Å": 0.72, "other_bonds_since_the_reactants": "W51–C68, W51–C69, W52–C67, W52–C68, W55–Co65, W56–Co65, W59–Co65, W60–Co65 and 4 more formed"}, {"state": "saddle 5", "is": "a saddle", "energy_eV": -5.47, "lengths_Å": {"Co65–C66": 5.11, "Co65–C67": 4.73, "Co65–C68": 4.36, "Co65–C69": 5.44, "Co65–C70": 4.27, "Co65–W52": 4.94, "C66–W52": 2.51}, "imaginary_wavenumber_per_cm": 59, "stiff_vibrations_per_cm": [1308, 1329, 3032, 3114, 3142, 3184, 3197], "bonded_neighbours_Å": {"W52": "C67 2.18, C68 2.48, C66 2.51, 10 W at 2.74 to 3.24", "Co65": "C80 2.08, C78 2.10, C79 2.10, C76 2.11, C77 2.12, W60 2.36, W55 2.38, W56 2.78, W59 2.84", "C66": "H71 1.08, C67 1.46, C70 1.49, W64 2.40, W52 2.51", "C67": "H72 1.08, C68 1.46, C66 1.46, W52 2.18", "C68": "H73 1.09, C67 1.46, C69 1.49, W51 2.36, W52 2.48", "C69": "H74 1.09, C68 1.49, C70 1.49, W63 2.22", "C70": "H75 1.08, C66 1.49, C69 1.49, W63 2.42, W64 2.43"}, "bader_charges_e": {"W52": 0.34, "Co65": -0.16, "C66": -0.28, "C67": -0.23, "C68": -0.32, "C69": -0.25, "C70": -0.31, "sum over the atoms from the gas": -1.61}, "work_function_eV": 3.96, "dipole_e_Å": 0.7, "other_bonds_since_the_reactants": "W51–C68, W52–C67, W55–Co65, W56–Co65, W59–Co65, W60–Co65, W63–C69, W63–C70 and 2 more formed"}, {"state": "the path's end", "is": "a minimum", "energy_eV": -5.55, "lengths_Å": {"Co65–C66": 5.18, "Co65–C67": 4.69, "Co65–C68": 4.72, "Co65–C69": 5.02, "Co65–C70": 4.1, "Co65–W52": 4.93, "C66–W52": 2.5}, "stiff_vibrations_per_cm": [1312, 2896, 3146, 3147, 3158, 3225], "bonded_neighbours_Å": {"W52": "C67 2.13, C66 2.50, C68 2.59, 10 W at 2.72 to 3.21", "Co65": "C80 2.09, C77 2.10, C76 2.10, C78 2.11, C79 2.11, W60 2.37, W55 2.37, W56 2.78, W59 2.84", "C66": "H71 1.08, C67 1.47, C70 1.48, W64 2.42, W52 2.50", "C67": "H72 1.08, C66 1.47, C68 1.49, W52 2.13", "C68": "H73 1.11, C69 1.49, C67 1.49, W51 2.38, W52 2.59, W63 2.59", "C69": "H74 1.08, C70 1.47, C68 1.49, W63 2.13", "C70": "H75 1.08, C69 1.47, C66 1.48, W64 2.36, W63 2.52"}, "bader_charges_e": {"W52": 0.38, "Co65": -0.17, "C66": -0.28, "C67": -0.26, "C68": -0.35, "C69": -0.26, "C70": -0.29, "sum over the atoms from the gas": -1.69}, "work_function_eV": 3.99, "dipole_e_Å": 0.68, "other_bonds_since_the_reactants": "W51–C68, W52–C67, W52–C68, W55–Co65, W56–Co65, W59–Co65, W60–Co65, W63–C68 and 4 more formed"}]}, "structures": {"about": "Positions in Å of the reacting groups and the atoms that hold them, with the vacuum along +z. The slab is periodic in its plane, so two bonded atoms may be printed a cell apart. The minima and saddles are r²SCAN+rVV10's.", "the path's start": "W51 5.41 -0.10 12.79; W52 4.61 2.63 12.78; W55 8.17 0.00 12.68; W56 7.37 2.66 12.71; W59 10.92 0.00 12.61; W60 10.10 2.59 12.62; W63 13.65 -0.09 12.63; W64 12.81 2.59 12.69; Co65 6.50 1.32 14.46; C66 14.20 1.82 14.49; C67 15.28 2.50 15.22; C68 16.10 1.53 15.88; C69 15.84 0.24 15.29; C70 14.55 0.34 14.55; H71 13.16 2.12 14.80; H72 15.21 3.53 15.53; H73 16.61 1.71 16.81; H74 16.10 -0.68 15.79; H75 13.77 -0.33 14.95; C76 7.98 2.60 15.16; C77 7.53 3.58 16.14; C78 7.60 3.01 17.39; C79 8.10 1.68 17.27; C80 8.35 1.41 15.93; H81 8.72 3.03 14.43; H82 7.20 4.58 15.90; H83 7.29 3.48 18.32; H84 8.26 0.99 18.09; H85 8.91 0.57 15.54", "saddle 1": "W51 5.47 -0.09 12.67; W52 4.58 2.57 12.79; W55 8.18 -0.01 12.66; W56 7.34 2.64 12.75; W59 10.92 0.00 12.61; W60 10.08 2.59 12.61; W63 13.69 -0.04 12.74; W64 12.78 2.61 12.64; Co65 6.24 1.28 14.48; C66 13.95 1.83 14.49; C67 15.19 2.40 15.11; C68 15.79 1.34 15.91; C69 15.15 0.14 15.61; C70 13.91 0.37 14.87; H71 13.02 2.42 14.74; H72 15.24 3.43 15.44; H73 16.45 1.50 16.75; H74 15.38 -0.81 16.08; H75 13.00 -0.01 15.34; C76 7.80 2.53 15.18; C77 7.33 3.49 16.16; C78 7.34 2.90 17.40; C79 7.84 1.57 17.27; C80 8.14 1.33 15.94; H81 8.58 2.95 14.46; H82 7.02 4.50 15.92; H83 7.01 3.36 18.32; H84 7.97 0.87 18.08; H85 8.69 0.48 15.55", "saddle 2": "W51 5.46 -0.09 12.67; W52 4.58 2.56 12.82; W55 8.19 -0.01 12.67; W56 7.34 2.64 12.71; W59 10.91 -0.01 12.60; W60 10.08 2.59 12.60; W63 13.68 -0.03 12.74; W64 12.76 2.61 12.63; Co65 6.40 1.22 14.46; C66 13.80 1.84 14.54; C67 15.11 2.27 15.08; C68 15.70 1.07 15.68; C69 14.81 -0.01 15.52; C70 13.60 0.42 14.93; H71 12.94 2.54 14.72; H72 15.24 3.24 15.53; H73 16.42 1.09 16.49; H74 14.98 -1.00 15.94; H75 12.64 0.02 15.25; C76 7.95 2.45 15.22; C77 7.29 3.24 16.24; C78 7.20 2.46 17.38; C79 7.78 1.19 17.13; C80 8.26 1.17 15.82; H81 8.65 2.98 14.54; H82 6.95 4.25 16.10; H83 6.73 2.76 18.31; H84 7.84 0.37 17.83; H85 8.91 0.42 15.39", "saddle 3": "W51 5.41 -0.11 12.78; W52 4.57 2.57 12.80; W55 8.18 0.00 12.74; W56 7.35 2.69 12.67; W59 10.97 -0.02 12.60; W60 10.07 2.58 12.68; W63 13.66 -0.08 12.61; W64 12.81 2.63 12.67; Co65 6.38 1.33 14.56; C66 13.96 1.90 14.55; C67 15.36 1.87 15.12; C68 15.72 0.46 15.31; C69 14.62 -0.37 14.71; C70 13.42 0.49 14.66; H71 13.33 2.68 15.00; H72 15.56 2.61 15.88; H73 16.05 0.08 16.27; H74 14.52 -1.38 15.12; H75 12.57 0.30 15.32; C76 8.76 2.11 14.51; C77 7.75 2.88 15.28; C78 7.21 2.09 16.33; C79 7.57 0.75 16.12; C80 8.36 0.71 14.92; H81 9.87 2.40 14.70; H82 7.70 3.96 15.27; H83 6.59 2.46 17.14; H84 7.32 -0.11 16.73; H85 9.01 -0.19 14.71", "saddle 4": "W51 5.46 0.02 12.81; W52 4.58 2.64 12.79; W55 8.22 -0.03 12.68; W56 7.33 2.66 12.66; W59 10.93 -0.02 12.58; W60 10.04 2.56 12.64; W63 13.69 -0.03 12.64; W64 12.77 2.54 12.72; Co65 7.37 1.21 14.63; C66 13.87 2.53 14.74; C67 15.30 2.53 14.97; C68 15.75 1.14 14.84; C69 14.57 0.24 14.70; C70 13.36 1.14 14.65; H71 13.27 3.33 15.17; H72 15.82 3.25 15.58; H73 16.54 0.82 15.51; H74 14.52 -0.63 15.34; H75 12.50 0.84 15.23; C76 9.17 1.97 15.49; C77 8.08 2.66 16.10; C78 7.32 1.71 16.81; C79 7.88 0.43 16.62; C80 9.04 0.58 15.80; H81 10.04 2.44 15.03; H82 7.92 3.73 16.05; H83 6.41 1.93 17.37; H84 7.51 -0.50 17.02; H85 9.72 -0.21 15.52", "saddle 5": "W51 5.48 -0.02 12.66; W52 4.62 2.58 12.77; W55 8.19 -0.02 12.69; W56 7.36 2.61 12.66; W59 10.90 0.00 12.66; W60 10.08 2.62 12.69; W63 13.64 -0.02 12.67; W64 12.80 2.58 12.72; Co65 9.11 1.34 14.41; C66 14.05 2.61 14.76; C67 15.48 2.41 14.93; C68 15.72 0.99 14.67; C69 14.43 0.25 14.72; C70 13.37 1.29 14.69; H71 13.57 3.47 15.21; H72 16.10 3.05 15.55; H73 16.64 0.53 15.02; H74 14.33 -0.59 15.41; H75 12.46 1.11 15.24; C76 10.20 1.96 16.11; C77 8.93 2.58 16.12; C78 7.94 1.55 16.14; C79 8.60 0.29 16.16; C80 10.00 0.54 16.12; H81 11.14 2.48 16.10; H82 8.73 3.64 16.09; H83 6.87 1.71 16.19; H84 8.13 -0.68 16.19; H85 10.77 -0.21 16.12", "the path's end": "W51 5.49 -0.05 12.61; W52 4.61 2.58 12.76; W55 8.18 -0.03 12.67; W56 7.33 2.59 12.67; W59 10.89 -0.01 12.66; W60 10.06 2.62 12.69; W63 13.66 0.00 12.77; W64 12.78 2.62 12.70; Co65 9.08 1.31 14.41; C66 14.06 2.68 14.76; C67 15.45 2.21 14.85; C68 15.36 0.75 14.57; C69 13.98 0.27 14.86; C70 13.17 1.50 14.74; H71 13.76 3.60 15.23; H72 16.13 2.63 15.58; H73 16.20 0.10 14.87; H74 13.77 -0.48 15.61; H75 12.19 1.54 15.19; C76 9.94 2.05 16.18; C77 8.57 2.40 16.12; C78 7.81 1.20 16.08; C79 8.70 0.10 16.10; C80 10.03 0.63 16.14; H81 10.76 2.75 16.24; H82 8.17 3.41 16.11; H83 6.73 1.13 16.05; H84 8.44 -0.94 16.07; H85 10.93 0.03 16.17"}, "notes_on_the_results": {"doubts": ["At the path's start Co65–C66, Co65–C67 and Co65–C70 parted already. No saddle was located for that, and one may lie higher.", "The path starts where Co65–C77, Co65–C78 and Co65–C79 parted already. No path up to there was converged, so a higher saddle may come first."]}, "run_times": ["search for the step's paths with the learned potential PET-MAD and D3(BJ) (85 atoms): 4,318 s on 16 vCPUs (Intel Xeon).", "first guesses at the step's saddles with the learned potential PET-MAD and D3(BJ) (85 atoms): 270 s on 16 vCPUs (AMD EPYC).", "searches for saddles and their ends with a learned potential, and not DFT, 3 runs (85 atoms): 20 to 1,112 s each on one shared H100.", "turning groups about their bonds, with no energies: 3 s on 4 vCPUs (Intel Xeon).", "relaxations with a learned potential, and not DFT, 2 runs (85 atoms): 32 to 61 s each on one shared H100.", "checks of the proposed structures with the learned potential PET-MAD and D3(BJ), 2 runs (85 atoms): 24 to 236 s each on 8 vCPUs (AMD EPYC, Intel Xeon).", "r²SCAN+rVV10 relaxation in our DFT code, with the learned potential PET-MAD choosing the steps (64 atoms): 88 s on 16 vCPUs (AMD EPYC).", "r²SCAN+rVV10 single point in our DFT code, with a search for lower electronic states (64 atoms): 454 s on 16 vCPUs (AMD EPYC).", "r²SCAN+rVV10 relaxation of a molecule in our DFT code, with the learned potential PET-MAD choosing the steps (21 atoms): 68 s on 16 vCPUs (AMD EPYC).", "r²SCAN+rVV10 single point of a molecule in our DFT code, with a search for lower electronic states (21 atoms): 27 s on 16 vCPUs (AMD EPYC).", "r²SCAN+rVV10 search for saddles and their ends in our DFT code, with the learned potential PET-MAD choosing the steps (85 atoms): 37,258 s on 32 vCPUs (AMD EPYC).", "r²SCAN+rVV10 single point in our DFT code, with a search for lower electronic states, 18 runs (85 atoms): 206 to 1,020 s each on 32 vCPUs (AMD EPYC, AMD EPYC 9755, Intel Xeon).", "r²SCAN+rVV10 relaxation in our DFT code, with the learned potential PET-MAD choosing the steps, 7 runs (85 atoms): 361 to 770 s each on 32 vCPUs (AMD EPYC, Intel Xeon).", "search for the lowest product with the learned potential PET-MAD and D3(BJ) (85 atoms): 482 s on 16 vCPUs (AMD EPYC).", "rev-vdW-DF2 single point of a molecule in our DFT code, with a search for lower electronic states (21 atoms): 26 s on 16 vCPUs (AMD EPYC).", "RPBE single point of a molecule in our DFT code, with a search for lower electronic states (21 atoms): 19 s on 16 vCPUs (AMD EPYC).", "rev-vdW-DF2 single point in our DFT code, with a search for lower electronic states (64 atoms): 357 s on 16 vCPUs (AMD EPYC).", "RPBE single point in our DFT code, with a search for lower electronic states (64 atoms): 319 s on 16 vCPUs (AMD EPYC).", "rev-vdW-DF2 single points on 10 structures in our DFT code, with a search for lower electronic states (85 atoms): 2,043 s on 32 vCPUs (AMD EPYC).", "RPBE single points on 10 structures in our DFT code, with a search for lower electronic states (85 atoms): 1,956 s on 32 vCPUs (AMD EPYC).", "r²SCAN+rVV10 force constants by finite differences in our DFT code, 8 runs (21 to 85 atoms): 196 to 5,876 s each on 16 vCPUs (AMD EPYC, Intel Xeon, Intel Xeon 6975P-C).", "r²SCAN+rVV10 force constants by finite differences in our DFT code, 4 runs (85 atoms): 3,873 to 7,118 s each on 32 vCPUs (Intel Xeon)."]}